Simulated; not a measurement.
{"formula": "PdF2", "space_group": "P2_1/c", "property": "dielectric response", "method": {"name": "r²SCAN perturbation theory for the field, and r²SCAN+rVV10 finite displacements for the vibrations, at 0 K", "program": "dft", "known_error": "In our tests against measurements, in r²SCAN, electronic permittivities over 5, in transition metals' compounds, were typically 16% too high (12 crystals), and static ones under 20 in those compounds were 13% off (10, mostly measured at room temperature)."}, "notes": ["In our tests on crystals that have gaps under 1.5 eV and no Pb or Bi, the electronic permittivity was up to 40% off.", "The indices and the reflectance, at normal incidence, hold well below the gap and above the vibrations, and the polarisability is by Clausius and Mossotti's relation. A single permittivity is a mean over directions, and the single index and the reflectance follow from the mean electronic permittivity. The principal indices are listed lowest first, and the birefringence is their spread.", "Tensors have x along a and y in the plane of a and b, and a Born tensor is that of the atom at its site's listed position, with a row for each direction of the field.", "The listed frequencies are harmonic, at Γ and transverse, with each degenerate set given once. Stability away from Γ wasn't calculated."], "caution": "Some of these results are doubtful; see the notes after them.", "structure": {"cell": {"a": 4.103, "b": 3.761, "c": 5.624, "beta": 111.98}, "sites": [["Pd", "2a", 0, 0, 0], ["F", "4e", 0.272, 0.2358, 0.8178]], "relaxed_in": "r²SCAN+rVV10", "starting_structure": "a calculated one from the Open Quantum Materials Database"}, "values": {"static_permittivity": 6.0, "electronic_permittivity": 5.1, "ionic_permittivity": 0.9, "refractive_index": 2.26, "principal_refractive_indices": [1.998, 2.166, 2.572], "birefringence": 0.574, "reflectance_below_the_gap": 0.149, "electronic_polarisability_Å3_per_formula_unit": 5.55, "static_permittivity_tensor": [[4.79, 0, -1.3], [0, 5.6, 0], [-1.3, 0, 7.6]], "electronic_permittivity_tensor": [[4.36, 0, -0.91], [0, 4.69, 0], [-0.91, 0, 6.25]], "born_charges_e": [{"site": "Pd", "mean": 1.88, "tensor": [[1.4, 0.48, -0.53], [1.0, 1.65, 0.52], [-0.57, 0.27, 2.58]]}, {"site": "F", "mean": -0.94, "tensor": [[-0.7, -0.21, 0.26], [-0.22, -0.82, 0.71], [0.28, 0.56, -1.29]]}], "infrared_active_frequencies_cm-1": [139, 168, 231, 232, 240, 443, 485, 520, 525], "permittivity_that_each_adds": [0.02, 0.0, 0.04, 0.01, 0.04, 0.01, 0.09, 0.24, 0.46], "other_optical_frequencies_cm-1": [80, 192, 325, 379, 456, 503], "highest_polar_longitudinal_frequency_cm-1": 577}, "ground_state": {"method": "r²SCAN+rVV10", "program": "dft", "energy_above_hull_meV_per_atom": 74, "magnetic_order": "none"}, "notes_on_the_results": {"notes": ["Light that passes straight through the layers has indices of 2.166 and 2.572, which differ by 0.406. The least direct gap is only 1.07 eV in r²SCAN+rVV10, whose gaps are usually too narrow, so the electronic permittivity and the figures that grow with it may be too large. In our tests r²SCAN's ε∞ was 7% above measurement in GaAs, but 29% in Cu₂O, whose band edge has d states.", "For a field straight across the layers the static permittivity is 4.28. Of the 0.90 that the ions add to the mean permittivity, 0.46 comes from the vibration at 525 cm⁻¹ (kinetic energy 79% F and 21% Pd), 0.24 from that at 520 cm⁻¹ (81% F and 19% Pd) and 0.09 from that at 485 cm⁻¹ (68% F and 32% Pd). The polar vibrations' mean frequency, weighted by what each adds and taken over inverse squares, is 441 cm⁻¹. That leaves out those under 231 cm⁻¹, which together add only 0.02.", "The lowest optical vibration's kinetic energy is 100% F, and the highest one's 79% F and 21% Pd.", "The structure's symmetry forbids piezoelectricity.", "The remaining notes are on the crystal's structure and ground state.", "The crystal lies 74 meV per atom above another structure of this formula, a measured one (COD 1008246) in space group Pa-3.", "Another structure of this formula, a measured one (COD 2310524) in space group P4_2/mnm, lies 56 meV per atom below the crystal.", "In our tests on compounds of Rh, Ir, Pd, Pt or Au with oxygen or a halogen, so narrow a gap in r²SCAN+rVV10 was typically 45 to 65% narrower than HSE06's, which may itself be too wide."]}, "run_times": {"this_property": ["r²SCAN+rVV10 finite-difference Γ-point phonons with their ground state (6 atoms, 270 k-points): 47 s on 16 vCPUs (Intel Xeon).", "r²SCAN DFPT permittivity and Born charges with their ground state (6 atoms, 270 k-points, further k-points of its own for the field's response): 16 s on 16 vCPUs (Intel Xeon).", "Together these used 17 vCPU-minutes."]}}